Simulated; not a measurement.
{"formula": "Cr4Al13Si4", "space_group": "F-43m", "property": "phonon spectrum", "method": {"name": "harmonic phonons by finite displacements in r²SCAN", "program": "The DFT code for the forces and phonopy 4.13 for the interpolation, with our own scripts for the force constants and sums", "known_error": "In our tests on crystals that r²SCAN makes magnetic metals, the highest optical frequency at Γ, without any longitudinal shift, was typically 4% from the measured one and at worst 19% (12 crystals), but it gave a stable ferromagnet (hcp Co) a large imaginary mode in two programs."}, "notes": ["The force constants are from frozen waves at 3 distinct wavevectors, on a superlattice that is at least 15 Å across.", "The electrons are smeared by 0.15 eV, which weakens any anomaly that comes from the Fermi surface.", "The sums over the modes are given whether or not the crystal survives to each temperature, and leave out anharmonicity, thermal expansion, the electrons' part and the spins' part.", "The k-points can move a metal's low modes far: in our tests a denser mesh raised one by half in one metal, and made a large imaginary one real in another.", "The spectrum is that of this magnetic state, and weak moments that the real metal lacks could hide an instability.", "An instability that the Fermi surface causes between the calculated wavevectors could be missed, as could a weak one to a uniform strain.", "The Debye temperature is that of a Debye spectrum with the same mean frequency, and can lie far from the usual one, which rests on the sound waves.", "The dispersion's lines are in the reciprocal axes of the conventional cell, and run from Γ up to the wave that doubles the primitive cell. A point with * is interpolated, which is least sure for the lowest branches, and can make a real mode imaginary.", "The remaining notes are on the crystal's structure and ground state.", "r²SCAN puts the magnetic metals Cr, Fe and Co too low in energy beside many of their compounds, so one that has been made can seem unstable, most of all where that element is among its competing phases.", "r²SCAN can give a metal moments that are too large, or that the real one lacks, and can choose the wrong order."], "values": {"has_imaginary_modes": false, "highest_frequency_cm-1": 511, "optical_frequencies_at_gamma_cm-1": [145, 145, 149, 149, 149, 174, 174, 174, 178, 178, 178, 184, 184, 184, 199, 199, 211, 211, 211, 223, 223, 223, 238, 238, 238, 242, 242, 242, 265, 265, 265, 275, 275, 281, 290, 295, 295, 295, 316, 316, 316, 327, 327, 327, 338, 339, 339, 339, 364, 364, 410, 410, 410, 422, 422, 422, 471, 509, 509, 509], "frequencies_at_zone_boundary_cm-1": {"L": [101, 101, 129, 129, 137, 145, 145, 166, 166, 168, 170, 175, 183, 183, 191, 191, 202, 204, 204, 211, 211, 218, 223, 223, 228, 228, 228, 232, 238, 238, 242, 253, 253, 257, 258, 258, 265, 274, 286, 294, 294, 298, 307, 307, 316, 335, 343, 343, 352, 352, 353, 353, 360, 409, 409, 410, 428, 429, 429, 476, 509, 510, 510], "X": [104, 104, 123, 123, 139, 144, 157, 157, 160, 165, 165, 176, 181, 190, 190, 191, 201, 201, 211, 211, 211, 216, 216, 218, 228, 228, 233, 242, 244, 247, 249, 257, 257, 262, 264, 264, 265, 269, 272, 298, 298, 299, 302, 302, 313, 319, 330, 330, 345, 345, 352, 361, 363, 405, 405, 417, 430, 430, 439, 472, 508, 510, 510]}, "dispersion_cm-1": {"(ζ, 0, 0)": {"ζ = 0": [0, 0, 0, 145, 145, 149, 149, 149, 174, 174, 174, 178, 178, 178, 184, 184, 184, 199, 199, 211, 211, 211, 223, 223, 223, 237, 237, 237, 242, 242, 242, 265, 265, 265, 275, 275, 281, 290, 295, 295, 295, 316, 316, 316, 327, 327, 327, 338, 339, 339, 339, 364, 364, 410, 410, 410, 422, 422, 422, 471, 509, 509, 509], "ζ = 1/2*": [67, 67, 118, 138, 138, 141, 147, 161, 161, 163, 176, 179, 179, 182, 189, 189, 191, 203, 204, 204, 204, 220, 223, 223, 227, 232, 232, 237, 243, 248, 248, 258, 258, 265, 265, 266, 272, 279, 287, 295, 295, 307, 307, 313, 317, 328, 328, 331, 346, 346, 357, 357, 362, 407, 407, 414, 427, 427, 429, 472, 509, 510, 510], "ζ = 1": [104, 104, 123, 123, 139, 144, 157, 157, 160, 165, 165, 176, 181, 190, 190, 191, 201, 201, 211, 211, 211, 216, 216, 218, 228, 228, 233, 242, 244, 247, 249, 257, 257, 262, 264, 264, 265, 269, 272, 298, 298, 299, 302, 302, 313, 319, 330, 330, 345, 345, 352, 361, 363, 405, 405, 417, 430, 430, 439, 472, 508, 510, 510]}, "(ζ, ζ, 0)": {"ζ = 0": [0, 0, 0, 145, 145, 149, 149, 149, 174, 174, 174, 178, 178, 178, 184, 184, 184, 199, 199, 211, 211, 211, 223, 223, 223, 237, 237, 237, 242, 242, 242, 265, 265, 265, 275, 275, 281, 290, 295, 295, 295, 316, 316, 316, 327, 327, 327, 338, 339, 339, 339, 364, 364, 410, 410, 410, 422, 422, 422, 471, 509, 509, 509], "ζ = 1/2*": [93, 98, 131, 133, 135, 143, 147, 157, 165, 166, 167, 173, 185, 187, 189, 195, 198, 201, 206, 207, 209, 211, 220, 227, 229, 231, 234, 238, 241, 245, 250, 251, 254, 255, 257, 265, 267, 267, 286, 294, 298, 300, 304, 307, 318, 324, 342, 344, 347, 347, 354, 355, 359, 406, 409, 413, 428, 428, 432, 474, 509, 510, 511], "ζ = 1": [104, 104, 123, 123, 139, 144, 157, 157, 160, 165, 165, 176, 181, 190, 190, 191, 201, 201, 211, 211, 211, 216, 216, 218, 228, 228, 233, 242, 244, 247, 249, 257, 257, 262, 264, 264, 265, 269, 272, 298, 298, 299, 302, 302, 313, 319, 330, 330, 345, 345, 352, 361, 363, 405, 405, 417, 430, 430, 439, 472, 508, 510, 510]}, "(ζ, ζ, ζ)": {"ζ = 0": [0, 0, 0, 145, 145, 149, 149, 149, 174, 174, 174, 178, 178, 178, 184, 184, 184, 199, 199, 211, 211, 211, 223, 223, 223, 237, 237, 237, 242, 242, 242, 265, 265, 265, 275, 275, 281, 290, 295, 295, 295, 316, 316, 316, 327, 327, 327, 338, 339, 339, 339, 364, 364, 410, 410, 410, 422, 422, 422, 471, 509, 509, 509], "ζ = 1/4*": [63, 63, 102, 142, 142, 143, 151, 151, 164, 164, 175, 176, 181, 181, 188, 188, 198, 202, 202, 211, 211, 211, 223, 223, 228, 233, 233, 238, 243, 243, 245, 260, 260, 262, 264, 264, 271, 278, 294, 294, 294, 305, 310, 310, 316, 336, 336, 339, 345, 345, 353, 360, 360, 409, 409, 410, 425, 426, 426, 472, 509, 510, 510], "ζ = 1/2": [101, 101, 129, 129, 137, 145, 145, 166, 166, 168, 170, 175, 183, 183, 191, 191, 202, 204, 204, 211, 211, 218, 223, 223, 228, 228, 228, 232, 238, 238, 242, 253, 253, 257, 258, 258, 265, 274, 286, 294, 294, 298, 307, 307, 316, 335, 343, 343, 352, 352, 353, 353, 360, 409, 409, 410, 428, 429, 429, 476, 509, 510, 510]}}, "density_of_states": {"bin_width_cm-1": 40, "percent_of_modes": [0, 1, 3, 10, 13, 18, 16, 11, 11, 1, 10, 2, 5]}, "mean_frequency_cm-1": 270, "mean_frequency_by_element_cm-1": {"Cr": 286, "Al": 247, "Si": 328}, "debye_temperature_of_the_mean_frequency_K": 518, "widest_gap_cm-1": 41, "branch_groups": [{"branches": 53, "range_cm-1": [0, 364], "kinetic_energy_percent": {"Al": 64, "Cr": 19, "Si": 17}}, {"branches": 6, "range_cm-1": [405, 439], "kinetic_energy_percent": {"Al": 70, "Cr": 22}}, {"branches": 1, "range_cm-1": [471, 476], "kinetic_energy_percent": {"Si": 75, "Cr": 20}}, {"branches": 3, "range_cm-1": [508, 511], "kinetic_energy_percent": {"Si": 66, "Al": 25}}], "zero_point_energy_meV_per_atom": 50.2, "vibrational_free_energy_meV_per_atom": {"50 K": 50, "100 K": 49, "200 K": 39, "298 K": 21, "600 K": -76, "1000 K": -262}, "vibrational_entropy_J_per_K_mol_atoms": {"50 K": 0.7, "100 K": 4.4, "200 K": 14.2, "298 K": 22.1, "600 K": 38.2, "1000 K": 50.6}, "isochoric_heat_capacity_J_per_K_mol_atoms": {"50 K": 2.2, "100 K": 9.5, "200 K": 18.2, "298 K": 21.4, "600 K": 24.0, "1000 K": 24.6}, "isochoric_specific_heat_at_298_K_J_per_g_K": 0.671, "mean_on_site_force_constant_N_per_m": {"Cr": 279, "Al": 111, "Si": 202}, "rms_displacement_along_one_axis_at_298_K_Å": {"Cr": 0.057, "Al": 0.085, "Si": 0.07}, "rms_displacement_along_one_axis_at_0_K_Å": {"Cr": 0.036, "Al": 0.054, "Si": 0.047}}, "structure": {"cell": {"a": 10.839}, "sites": [["Cr", "16e", 0.342, 0.342, 0.342], ["Al", "4a", 0, 0, 0], ["Al", "24f", 0.3095, 0, 0], ["Al", "24g", 0.5584, 0.25, 0.25], ["Si", "16e", 0.1275, 0.1275, 0.1275]], "relaxed_in": "r²SCAN", "starting_structure": "a calculated one from the Materials Project"}, "ground_state": {"method": "r²SCAN", "program": "dft", "energy_above_hull_meV_per_atom": 29, "magnetic_order": "ferromagnetic"}, "notes_on_the_results": {"notes": ["The zone's boundary is listed only where a wave doubles the cell. The softest mode there has 59% of its kinetic energy on Al, 25% on Cr and 16% on Si, and moves the atoms mostly across the wavevector. Al moves furthest.", "The forces are those of its calculated ferromagnetic order at 0 K."]}, "run_times": {"this_property": ["r²SCAN single point, 34 runs (spin-polarised): from 22 s (21 atoms, 8×8×8 k-mesh) to 8.3 min (42 atoms, 256 k-points) on 16 vCPUs (AMD EPYC), summing to 3.3 h.", "phonopy, phonon spectrum and thermal properties from given force constants (21 atoms): 2 s on 4 vCPUs (AMD EPYC).", "phonopy, phonon density of states from given force constants (21 atoms): 2 s on 4 vCPUs (AMD EPYC).", "phonopy, phonon dispersion from given force constants (21 atoms): 2 s on 4 vCPUs (AMD EPYC).", "Together these used 53 vCPU-hours."]}}